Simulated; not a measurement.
{"formula": "Ti2FeIr2CuAl2", "space_group": "P-4m2", "property": "Bader charges", "method": {"name": "r²SCAN, with Bader's analysis of the density", "program": "our DFT code", "known_error": "In our tests on over 100 crystals, our DFT code's and VASP's mean charges of an element differed by 0.01 e in the median, and by about 0.3 e at most, in perchlorates, where our DFT code's match a calculation with all the electrons."}, "notes": ["Sites are numbered by element in the order of the structure's list, and are given only where an element's atoms differ by 0.05 e or more.", "A Bader charge is not an oxidation state: in a salt it's usually smaller, and in an alloy it also counts how the atoms share the space.", "Our own script averages the atoms' charges, and gives any maximum of the density on a bond between two like atoms of a non-metal or metalloid to those atoms.", "Electrons between the atoms, as in an electride, count as an atom's unless the density has a maximum there.", "The values leave out spin–orbit coupling.", "The remaining notes are on the crystal's structure and ground state.", "r²SCAN puts the magnetic metals Cr, Fe and Co too low in energy beside many of their compounds, so one that has been made can seem unstable, most of all where that element is among its competing phases.", "r²SCAN can give a metal moments that are too large, or that the real one lacks, and can choose the wrong order."], "structure": {"cell": {"a": 4.251, "c": 6.061}, "sites": [["Ti", "2g", 0, 0.5, 0.2428], ["Fe", "1a", 0, 0, 0], ["Ir", "1b", 0.5, 0.5, 0], ["Ir", "1d", 0, 0, 0.5], ["Cu", "1c", 0.5, 0.5, 0.5], ["Al", "2g", 0, 0.5, 0.7508]], "relaxed_in": "r²SCAN", "starting_structure": "a calculated one from the Open Quantum Materials Database"}, "values": {"mean_charges_e": {"Ti": 1.47, "Fe": -0.5, "Ir": -2.85, "Cu": -0.55, "Al": 1.9}, "charges_of_unlike_sites_e": {"Ir1": -2.9, "Ir2": -2.8}, "mean_basin_volumes_Å3": {"Ti": 9.0, "Fe": 14.1, "Ir": 25.8, "Cu": 14.0, "Al": 5.9}}, "ground_state": {"method": "r²SCAN", "program": "our DFT code", "energy_above_hull_meV_per_atom": 2, "magnetic_order": "antiferromagnetic"}, "run_times": {"this_property": ["Our DFT code, r²SCAN single point with Bader charges (16 atoms, 392 k-points, spin-polarised): 1.8 min on 16 vCPUs (AMD EPYC)."]}}